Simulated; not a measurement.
{"fragment": "SiH2OCH3", "formula": "SiCH5O", "face": "TaSi₂(10-12)", "about": "Part of a network of reactions for the thermal atomic layer deposition of TaSi2 on itself. The slab was cut from the crystal at rev-vdW-DF2's lattice (a = 4.800, c = 6.586 Å), and is 7.6 Å thick, with its lowest 52% of atoms held and Si outermost. In rev-vdW-DF2 it had the lowest surface energy of 24 endings of 6 low-index faces that aren't polar, each in its smallest cell, at chemical potentials midway between those of the film's equilibria with its two neighbouring solids. In rev-vdW-DF2's tests of this slab with Cl, CO and an adatom, a finer k-mesh than the energies' moved an energy of adsorption by up to 0.009 eV (0.6%), a wider cell (where the site was the same) by 0.01 eV (0.7%), and more held layers by 0.06 eV (3.8%), where the percentages are of those energies' mean size.", "method": "Plane-wave PAW DFT. rev-vdW-DF2 made the structures and vibrations, from starts that learned potentials proposed, and r²SCAN+rVV10, optB88-vdW and RPBE are single points on those structures. optB88-vdW is close kin to rev-vdW-DF2, so their agreement shows little, and RPBE has no dispersion, so it binds large fragments too weakly. A star marks what is adsorbed. Each fragment is alone in its cell on a clean face, where a film that grows is crowded and rough. Energies are electronic, with no zero-point energy unless they say so. The slab is Ta27Si60, with its lowest 45 atoms held, in a cell of 1.53 nm² by 25 Å, with a dipole correction. Its k-mesh is 2×2 shifted for structures and 3×3 shifted for energies, which are extrapolated from a Gaussian smearing of 0.2 eV. Each energy had a search for lower electronic states. rev-vdW-DF2's also tested for a magnet, and the other methods have spin only where it found one. Free molecules and solids were relaxed in rev-vdW-DF2 too, in cells and meshes of their own, and each method has one cutoff for them and the slab. Atoms count as bonded within 1.22 times the sum of their covalent radii plus 0.1 Å, and hollows of different stacking aren't told apart. Wavenumbers are with the slab held still, so by the reduced mass the stretch of a bond to one of its atoms is too low, by up to about half where that atom is much the lighter.", "search": "The learned potential PET-MAD relaxed 112 starts, which were made by docking it at random sites. It then tried 64 changes to the lowest. Another learned potential relaxed 144 more starts. DFT relaxed 5 of the proposed structures.", "known_errors": ["Against 9 binding energies of H, O and small molecules on Ru, Rh and Ir, derived from measurements, the mean absolute error was 0.33 eV (29% of the mean size) in rev-vdW-DF2, 0.49 (43%) in r²SCAN+rVV10, 0.33 (29%) in optB88-vdW and 0.29 (25%) in RPBE. In rev-vdW-DF2, all of them were too strong. RPBE's error is mostly that of NH₃ and two alkanes, which it binds too weakly or not at all. In rev-vdW-DF2, 7 differences between them of over 0.2 eV (0.61 on average) were 25% off, and 100% had the right sign. So rev-vdW-DF2 missed our pass mark (0.2 eV and 25%, with differences under 50% off and 85% right in sign). Trends between faces are barely tested. No measured case had a halogen, a precursor or a large ligand, or was on Mo or a compound.", "A random 75 early fragments were searched again, about three times as hard and from another seed. In rev-vdW-DF2 that found a state over 0.1 eV lower (3% of a mean formation energy) in 6 of them, by at most 0.8 eV. The larger ones among them had had about 50 to 65 starts on PET-MAD, where later ones have 112."], "first_starts_that_became_something_else_on_PET-MAD": {"SiHOCH3* + H*": 5, "CH3O* + SiH2*": 2, "CH3O* + SiH* + H*": 1}, "formation_energy_eV": {"reaction": "CH4(g) + H2O(g) + SiH4(g) → SiH2OCH3* + 2.5 H2(g)", "rev-vdW-DF2": -0.88, "r²SCAN+rVV10": -0.86, "optB88-vdW": -0.87, "RPBE": 0.32, "range": "1.20 eV, 164% of their mean size (0.02 eV without RPBE)", "signs": "differ, but only by RPBE's"}, "in_rev-vdW-DF2": {"bonded": "O to 1 Si; Si to 1 Si and 2 Ta; H to 1 Ta", "bonds_to_the_slab_Å": {"O5–Si(s)": [1.83], "Si6–Ta(s)": [2.57, 2.7], "Si6–Si(s)": [2.77], "H8–Ta(s)": [1.94]}, "own_bonds_Å": {"C1–H2": 1.1, "C1–H3": 1.1, "C1–H4": 1.1, "C1–O5": 1.46, "O5–Si6": 1.85, "Si6–H7": 1.5, "Si6–H8": 1.64}, "bader_charge_e": -0.75, "bader_charges_e": {"C1": 0.42, "H2": 0.04, "H3": 0.04, "H4": 0.04, "O5": -1.42, "Si6": 1.4, "H7": -0.64, "H8": -0.63}, "work_function_eV": {"clean": 4.94, "with_it": 4.42}, "d_band_centre_of_the_bonded_atoms_when_clean_eV": 0.59, "largest_move_of_a_slab_atom_Å": 1.19, "poses_and_their_eV_above_it_on_the_structures_mesh": [["O to 1 Si; Si to 1 Si and 2 Ta; H to 1 Ta", 0.0], ["O to 1 Si; Si to 1 Si and 1 Ta", 0.12], ["O to 1 Si; Si to 2 Si and 2 Ta; H to 1 Ta", 0.12], ["O to 1 Si; Si to 1 Si and 2 Ta; H to 1 Ta", 0.33], ["Si to 1 Si and 1 Ta; H to 1 Ta", 0.34]], "structure_Å": "C1 0.00 0.00 2.53; H2 0.91 -0.56 2.26; H3 -0.81 -0.70 2.78; H4 0.20 0.68 3.37; O5 -0.43 0.82 1.41; Si6 0.57 2.18 0.66; H7 0.83 2.93 1.92; H8 1.87 1.17 0.63; Si(s) -1.17 0.18 -0.15; Ta(s) -0.68 2.63 -1.55; Ta(s) 2.42 1.53 -1.19"}, "notes_on_the_results": {"doubts": ["It moves an atom of the slab by 1.19 Å, so it doesn't simply lie on the face as that was cut."]}, "run_times": ["a search for a fragment's poses with the learned potential PET-MAD (95 atoms): 864 s on 16 vCPUs (Intel Xeon).", "relaxations with a learned potential, and not DFT (95 atoms): 34 s on one shared H100.", "rev-vdW-DF2 relaxation of a slab, 6 runs (87 to 95 atoms): 36 to 1,099 s each on 16 vCPUs (AMD EPYC, Intel Xeon).", "rev-vdW-DF2 single point on a slab, with a search for lower electronic states, 3 runs (87 to 95 atoms): 24 to 328 s each on 16 vCPUs (AMD EPYC).", "r²SCAN+rVV10 single point on a slab, with a search for lower electronic states, 2 runs (87 to 95 atoms): 135 to 198 s each on 16 vCPUs (AMD EPYC).", "optB88-vdW single point on a slab, with a search for lower electronic states, 2 runs (87 to 95 atoms): 43 to 76 s each on 16 vCPUs (AMD EPYC).", "RPBE single point on a slab, with a search for lower electronic states, 2 runs (87 to 95 atoms): 48 to 161 s each on 16 vCPUs (AMD EPYC, Intel Xeon).", "rev-vdW-DF2 force constants of an adsorbate by finite differences in the DFT code, 2 runs (95 atoms): 481 to 1,569 s each on 16 vCPUs (AMD EPYC, Intel Xeon)."]}